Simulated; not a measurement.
{"subject": "Diffusion of the O interstitial, at charge 0, along the (-101) twin boundary of HfO2 (monoclinic)", "series": ["Interstitials diffusing along the (-101) twin boundary of HfO2 (monoclinic), in which the moving element or its charge changes", "Diffusion of the O interstitial, at charge 0, along grain boundaries of HfO2 (monoclinic), in which the boundary changes"], "method": "Plane-wave PAW r²SCAN, at a cutoff of 540 eV, with no spin–orbit coupling, zero-point energy, tunnelling or entropy. The periodic cell has 192 sites and one defect, 8.5 Å from its images. Its size is fixed, as are the atoms at its second boundary, 15.9 Å away. The perfect crystal's cell has 240 sites, and meshes that are about as dense. A learned potential proposed the defect's forms and the hops between them, some of several atoms at once, within about 4.5 Å of the boundary. An optimiser of ours then relaxed on r²SCAN's forces the forms that might be lowest, and the forms and saddles of the lowest routes, aiming at 0.03 eV/Å, on 3 k-points and with a Gaussian smearing of 0.01 eV. Those runs had no spin. Hops in which atoms pass from site to site in a ring round the cell were left out. Each relaxed hop was traced from end to end, in steps that move no atom by more than about 0.7 Å, so a short one may have no points but its ends and its top. No frequencies were calculated. Each energy is a single point on 3 k-points, with a search for lower electronic states, extrapolated from a smearing of 0.01 eV. In the hybrids that search is the program's lighter one. The other methods are such single points on r²SCAN's deciding structures, on 3 k-points, scaled to their own volume of HfO2: HSE06 (510 eV, lengths × 1), DD-PBE0 (510 eV, lengths × 1.001) and PBEsol (510 eV, lengths × 0.9974). Lengths, charges and moments are r²SCAN's. DD-PBE0 is a dielectric-dependent hybrid, whose share of exact exchange, 0.22, is one over r²SCAN's electronic permittivity of the host. Levels are means over the k-points, counted from the perfect crystal's valence edge. One with little share near the defect is the host's. A route is a chain of hops that carries the defect on without end, at least partly along the named direction, and its migration barrier is its highest point over that defect's lowest form. Of the host's atoms only O was sent from site to site, so forms and routes with antisites weren't sought, though any that turned up count. They could raise or lower the barrier. The clean boundary has the crystal's composition, and a strongly bound defect may mean that a real one doesn't. Each migration barrier counts from the lowest state in its own cell, so where the boundary binds the mover it can have a higher one than the crystal and still carry more.", "known_errors": "In random cases with a gap, a second search, twice as hard and on another potential, changed the easiest direction's value by 0.14 eV on average (10% of the mean value), and by over 0.1 eV in 2 of 12, and the other direction's by 0.05 eV on average (3% of the mean value), and by over 0.1 eV in 1 of 10. In tests, mostly of metals' grain boundaries, a new search in a cell of about twice the area changed the easiest direction's value by 0.15 eV on average (8% of the mean value), and by over 0.1 eV in 7 of 12, and the other direction's by 0.13 eV on average (6% of the mean value), and by over 0.1 eV in 3 of 11. One ordered boundary or interface at 0 K isn't a real one, which is more disordered and has many routes.", "lab_check": "This sort missed its lab check, of migration barriers in oxides. The mean error of r²SCAN was 2.69 eV for 6 measured activation energies, none in HfO₂ (75% of their size, with all of ours too low). Differences between movers in one oxide were off by 2.33 eV, or 166% of their measured size. A measured one can include the cost of forming the defect, which a migration barrier doesn't.", "clean_boundary": {"method": "r²SCAN", "crystal": "monoclinic", "disorientation_deg": 180.0, "energy_J_m2": 0.742, "excess_volume_A": 0.06, "roomiest_hole_radius_A": 2.21, "roomiest_hole_radius_in_the_bulk_A": 2.03, "repeat_in_coincidence_cells": 1, "found_by": "A search of 1,630 trials on interatomic potentials, ranked by the learned PET-MAD, varied the grains' slide, the boundary's number of atoms and its repeat, at the crystal's composition. r²SCAN relaxed the lowest candidates, and this is the lowest of those that ended soundly, or the simplest that ties with it."}, "gap_of_the_perfect_crystal_eV": {"r²SCAN": 4.59, "HSE06": 5.68, "DD-PBE0": 6.15, "PBEsol": 4.0}, "doubts": ["Some of these results are doubtful; see the notes after them."], "in_the_perfect_crystal": [{"defect": "the O interstitial", "searched": {"PET-MAD": {"starts": 114, "forms": 6, "paths": 346}, "r²SCAN": {"forms": 5, "paths": 2, "further_tops_looked_at": 11}}, "forms": [{"form": "A", "O_atom_farthest_off_a_site": {"neighbours_A": {"O": [1.48]}, "next_atom_beyond_those_A": 2.18, "Voronoi_volume_A3": 10.8, "from_the_nearest_O_site_A": 0.8, "Bader_charge_e": -0.72}, "host_atoms_well_off_their_sites": 1, "levels": {"r²SCAN": {"highest_filled": {"eV": 0.13, "share_near_the_defect": 0.55}, "lowest_empty": {"eV": 4.66, "share_near_the_defect": 0.69}}, "HSE06": {"highest_filled": {"eV": 0.09, "share_near_the_defect": 0.39}, "lowest_empty": {"eV": 5.87, "share_near_the_defect": 0.05}}}, "over_the_lowest_form_eV": {"r²SCAN": 0.0}}, {"form": "B", "O_atom_farthest_off_a_site": {"neighbours_A": {"O": [1.44]}, "next_atom_beyond_those_A": 2.08, "Voronoi_volume_A3": 10.1, "from_the_nearest_O_site_A": 1.05, "Bader_charge_e": -0.65}, "host_atoms_well_off_their_sites": 1, "levels": {"r²SCAN": {"highest_filled": {"eV": -0.04, "share_near_the_defect": 0.06}, "lowest_empty": {"eV": 4.68, "share_near_the_defect": 0.04}}}, "over_the_lowest_form_eV": {"r²SCAN": 0.78}}, {"form": "C", "O_atom_farthest_off_a_site": {"neighbours_A": {"O": [1.42]}, "next_atom_beyond_those_A": 2.13, "Voronoi_volume_A3": 10.0, "from_the_nearest_O_site_A": 0.82, "Bader_charge_e": -0.71}, "host_atoms_well_off_their_sites": 1, "levels": {"r²SCAN": {"highest_filled": {"eV": -0.07, "share_near_the_defect": 0.1}, "lowest_empty": {"eV": 4.66, "share_near_the_defect": 0.07}}}, "over_the_lowest_form_eV": {"r²SCAN": 0.94}}, {"form": "D", "O_atom_farthest_off_a_site": {"neighbours_A": {"O": [1.47]}, "next_atom_beyond_those_A": 2.08, "Voronoi_volume_A3": 10.0, "from_the_nearest_O_site_A": 0.83, "Bader_charge_e": -0.76}, "host_atoms_well_off_their_sites": 1, "levels": {"r²SCAN": {"highest_filled": {"eV": -0.0, "share_near_the_defect": 0.23}, "lowest_empty": {"eV": 4.51, "share_near_the_defect": 0.79}}}, "over_the_lowest_form_eV": {"r²SCAN": 0.96}}], "main_hops": [{"hop": 1, "between_forms": ["A", "A"], "atoms_that_move_A": [["O", 1.93]], "O_at_the_top": {"neighbours_A": {"O": [1.78, 1.9], "Hf": [2.04]}, "next_atom_beyond_those_A": 2.38, "Voronoi_volume_A3": 10.7, "Bader_charge_e": -0.7}, "levels": {"r²SCAN": {"highest_filled": {"eV": 0.09, "share_near_the_defect": 0.51}, "lowest_empty": {"eV": 2.7, "share_near_the_defect": 0.94}}, "HSE06": {"highest_filled": {"eV": 0.2, "share_near_the_defect": 0.63}, "lowest_empty": {"eV": 3.94, "share_near_the_defect": 0.94}}}, "top_over_its_two_ends_eV": {"r²SCAN": [0.9, 0.9]}, "top_over_the_lowest_form_eV": {"r²SCAN": 0.9}}], "lowest_route_in_any_direction": {"hops_in_a_repeat": 2, "repeat_A": 5.29, "highest_hop": 1, "migration_barrier_eV": {"r²SCAN": 0.9, "HSE06": 1.25, "DD-PBE0": 1.2, "PBEsol": 0.76}}}], "at_the_boundary": [{"defect": "the O interstitial", "searched": {"PET-MAD": {"starts": 202, "forms": 35, "paths": 2552}, "r²SCAN": {"forms": 18, "paths": 21, "further_tops_looked_at": 51}}, "forms": [{"form": "A", "O_atom_farthest_off_a_site": {"height_A": 2.26, "neighbours_A": {"O": [1.48]}, "next_atom_beyond_those_A": 2.17, "Voronoi_volume_A3": 10.4, "from_the_nearest_O_site_A": 1.35, "Bader_charge_e": -0.67}, "host_atoms_well_off_their_sites": 1, "levels": {"r²SCAN": {"highest_filled": {"eV": 0.04, "share_near_the_defect": 0.1}, "lowest_empty": {"eV": 4.31, "share_near_the_defect": 0.74}}, "HSE06": {"highest_filled": {"eV": 0.04, "share_near_the_defect": 0.06}, "lowest_empty": {"eV": 5.64, "share_near_the_defect": 0.53}}}, "over_the_lowest_form_eV": {"r²SCAN": 0.0}}, {"form": "B", "O_atom_farthest_off_a_site": {"height_A": 1.71, "neighbours_A": {"O": [1.49]}, "next_atom_beyond_those_A": 2.16, "Voronoi_volume_A3": 10.5, "from_the_nearest_O_site_A": 1.03, "Bader_charge_e": -0.67}, "host_atoms_well_off_their_sites": 2, "levels": {"r²SCAN": {"highest_filled": {"eV": 0.07, "share_near_the_defect": 0.05}, "lowest_empty": {"eV": 4.32, "share_near_the_defect": 0.74}}, "HSE06": {"highest_filled": {"eV": 0.07, "share_near_the_defect": 0.04}, "lowest_empty": {"eV": 5.66, "share_near_the_defect": 0.52}}}, "over_the_lowest_form_eV": {"r²SCAN": 0.05}}, {"form": "C", "O_atom_farthest_off_a_site": {"height_A": 1.81, "neighbours_A": {"O": [1.47]}, "next_atom_beyond_those_A": 2.12, "Voronoi_volume_A3": 10.7, "from_the_nearest_O_site_A": 1.48, "Bader_charge_e": -0.67}, "host_atoms_well_off_their_sites": 1, "levels": {"r²SCAN": {"highest_filled": {"eV": 0.15, "share_near_the_defect": 0.74}, "lowest_empty": {"eV": 4.3, "share_near_the_defect": 0.75}}}, "over_the_lowest_form_eV": {"r²SCAN": 0.35}}, {"form": "D", "O_atom_farthest_off_a_site": {"height_A": 1.19, "neighbours_A": {"O": [1.48]}, "next_atom_beyond_those_A": 2.16, "Voronoi_volume_A3": 10.8, "from_the_nearest_O_site_A": 1.14, "Bader_charge_e": -0.69}, "host_atoms_well_off_their_sites": 1, "levels": {"r²SCAN": {"highest_filled": {"eV": 0.1, "share_near_the_defect": 0.49}, "lowest_empty": {"eV": 4.11, "share_near_the_defect": 0.67}}}, "over_the_lowest_form_eV": {"r²SCAN": 0.37}}, {"form": "E", "O_atom_farthest_off_a_site": {"height_A": 2.17, "neighbours_A": {"O": [1.47]}, "next_atom_beyond_those_A": 2.12, "Voronoi_volume_A3": 10.7, "from_the_nearest_O_site_A": 1.75, "Bader_charge_e": -0.67}, "host_atoms_well_off_their_sites": 1, "levels": {"r²SCAN": {"highest_filled": {"eV": 0.14, "share_near_the_defect": 0.75}, "lowest_empty": {"eV": 4.29, "share_near_the_defect": 0.75}}}, "over_the_lowest_form_eV": {"r²SCAN": 0.42}}, {"form": "F", "O_atom_farthest_off_a_site": {"height_A": 1.74, "neighbours_A": {"O": [1.48]}, "next_atom_beyond_those_A": 2.18, "Voronoi_volume_A3": 10.8, "from_the_nearest_O_site_A": 1.07, "Bader_charge_e": -0.68}, "host_atoms_well_off_their_sites": 2, "levels": {"r²SCAN": {"highest_filled": {"eV": 0.06, "share_near_the_defect": 0.01}, "lowest_empty": {"eV": 4.18, "share_near_the_defect": 0.75}}}, "over_the_lowest_form_eV": {"r²SCAN": 0.42}}, {"form": "G", "O_atom_farthest_off_a_site": {"height_A": 2.23, "neighbours_A": {"O": [1.48]}, "next_atom_beyond_those_A": 2.18, "Voronoi_volume_A3": 10.8, "from_the_nearest_O_site_A": 1.4, "Bader_charge_e": -0.68}, "host_atoms_well_off_their_sites": 1, "levels": {"r²SCAN": {"highest_filled": {"eV": 0.06, "share_near_the_defect": 0.01}, "lowest_empty": {"eV": 4.15, "share_near_the_defect": 0.76}}}, "over_the_lowest_form_eV": {"r²SCAN": 0.43}}, {"form": "H", "O_atom_farthest_off_a_site": {"height_A": 2.19, "neighbours_A": {"O": [1.48]}, "next_atom_beyond_those_A": 2.21, "Voronoi_volume_A3": 10.9, "from_the_nearest_O_site_A": 1.31, "Bader_charge_e": -0.69}, "host_atoms_well_off_their_sites": 1, "levels": {"r²SCAN": {"highest_filled": {"eV": 0.06, "share_near_the_defect": 0.11}, "lowest_empty": {"eV": 4.17, "share_near_the_defect": 0.8}}}, "over_the_lowest_form_eV": {"r²SCAN": 0.46}}, {"form": "I", "O_atom_farthest_off_a_site": {"height_A": 2.65, "neighbours_A": {"O": [1.48]}, "next_atom_beyond_those_A": 2.16, "Voronoi_volume_A3": 9.8, "from_the_nearest_O_site_A": 0.8, "Bader_charge_e": -0.7}, "host_atoms_well_off_their_sites": 1, "levels": {"r²SCAN": {"highest_filled": {"eV": 0.16, "share_near_the_defect": 0.55}, "lowest_empty": {"eV": 4.7, "share_near_the_defect": 0.04}}}, "over_the_lowest_form_eV": {"r²SCAN": 0.52}}, {"form": "J", "O_atom_farthest_off_a_site": {"height_A": 0.27, "neighbours_A": {"O": [1.42]}, "next_atom_beyond_those_A": 2.06, "Voronoi_volume_A3": 9.8, "from_the_nearest_O_site_A": 0.82, "Bader_charge_e": -0.69}, "host_atoms_well_off_their_sites": 1, "levels": {"r²SCAN": {"highest_filled": {"eV": 0.15, "share_near_the_defect": 0.53}, "lowest_empty": {"eV": 4.65, "share_near_the_defect": 0.28}}}, "over_the_lowest_form_eV": {"r²SCAN": 0.7}}, {"form": "K", "O_atom_farthest_off_a_site": {"height_A": 1.28, "neighbours_A": {"O": [1.47]}, "next_atom_beyond_those_A": 2.16, "Voronoi_volume_A3": 11.0, "from_the_nearest_O_site_A": 1.27, "Bader_charge_e": -0.68}, "host_atoms_well_off_their_sites": 1, "levels": {"r²SCAN": {"highest_filled": {"eV": 0.05, "share_near_the_defect": 0.03}, "lowest_empty": {"eV": 4.15, "share_near_the_defect": 0.69}}}, "over_the_lowest_form_eV": {"r²SCAN": 0.86}}], "main_hops": [{"hop": 1, "between_forms": ["B", "F"], "atoms_that_move_A": [["Hf", 0.65]], "Hf_at_the_top": {"height_A": 1.99, "neighbours_A": {"O": [2.01, 2.04, 2.07, 2.1, 2.17, 2.25]}, "next_atom_beyond_those_A": 3.09, "Voronoi_volume_A3": 10.1, "Bader_charge_e": 2.73}, "levels": {"r²SCAN": {"highest_filled": {"eV": 0.06, "share_near_the_defect": 0.0}, "lowest_empty": {"eV": 4.2, "share_near_the_defect": 0.82}}}, "top_over_its_two_ends_eV": {"r²SCAN": [0.53, 0.16]}, "top_over_the_lowest_form_eV": {"r²SCAN": 0.59}}, {"hop": 2, "between_forms": ["E", "G"], "atoms_that_move_A": [["Hf", 0.76]], "Hf_at_the_top": {"height_A": 1.87, "neighbours_A": {"O": [2.0, 2.06, 2.07, 2.09, 2.14, 2.22]}, "next_atom_beyond_those_A": 2.85, "Voronoi_volume_A3": 9.9, "Bader_charge_e": 2.72}, "levels": {"r²SCAN": {"highest_filled": {"eV": 0.09, "share_near_the_defect": 0.33}, "lowest_empty": {"eV": 4.29, "share_near_the_defect": 0.77}}}, "top_over_its_two_ends_eV": {"r²SCAN": [0.36, 0.34]}, "top_over_the_lowest_form_eV": {"r²SCAN": 0.78}}, {"hop": 3, "between_forms": ["K", "J"], "atoms_that_move_A": [["O", 0.92], ["O", 0.85]], "O_at_the_top": {"height_A": 1.28, "neighbours_A": {"O": [1.47]}, "next_atom_beyond_those_A": 2.16, "Voronoi_volume_A3": 11.0, "Bader_charge_e": -0.68}, "levels": {"r²SCAN": {"highest_filled": {"eV": 0.05, "share_near_the_defect": 0.04}, "lowest_empty": {"eV": 4.15, "share_near_the_defect": 0.87}}}, "top": "Its higher end, as no barrier was found between the two.", "top_over_its_two_ends_eV": {"r²SCAN": [0.0, 0.17]}, "top_over_the_lowest_form_eV": {"r²SCAN": 0.86}}, {"hop": 4, "between_forms": ["E", "B"], "atoms_that_move_A": [["O", 1.01]], "O_at_the_top": {"height_A": 1.94, "neighbours_A": {"O": [1.86, 1.93]}, "next_atom_beyond_those_A": 2.19, "Voronoi_volume_A3": 10.6, "Bader_charge_e": -0.68}, "levels": {"r²SCAN": {"highest_filled": {"eV": 0.06, "share_near_the_defect": 0.12}, "lowest_empty": {"eV": 2.25, "share_near_the_defect": 0.94}}}, "top_over_its_two_ends_eV": {"r²SCAN": [0.51, 0.88]}, "top_over_the_lowest_form_eV": {"r²SCAN": 0.93}}, {"hop": 5, "between_forms": ["K", "D"], "atoms_that_move_A": [["O", 0.68]], "O_at_the_top": {"height_A": 4.68, "neighbours_A": {"Hf": [2.06, 2.08, 2.16]}, "next_atom_beyond_those_A": 2.53, "Voronoi_volume_A3": 13.3, "Bader_charge_e": -1.36}, "levels": {"r²SCAN": {"highest_filled": {"eV": 0.06, "share_near_the_defect": 0.05}, "lowest_empty": {"eV": 4.1, "share_near_the_defect": 0.69}}}, "top_over_its_two_ends_eV": {"r²SCAN": [0.15, 0.64]}, "top_over_the_lowest_form_eV": {"r²SCAN": 1.01}}, {"hop": 6, "between_forms": ["G", "F"], "atoms_that_move_A": [["O", 1.92], ["O", 1.73], ["O", 1.08]], "O_at_the_top": {"height_A": 0.16, "neighbours_A": {"O": [1.77, 1.95], "Hf": [2.03, 2.08]}, "next_atom_beyond_those_A": 2.66, "Voronoi_volume_A3": 10.8, "Bader_charge_e": -0.74}, "levels": {"r²SCAN": {"highest_filled": {"eV": 0.07, "share_near_the_defect": 0.43}, "lowest_empty": {"eV": 2.25, "share_near_the_defect": 0.98}}, "HSE06": {"highest_filled": {"eV": 0.12, "share_near_the_defect": 0.58}, "lowest_empty": {"eV": 3.46, "share_near_the_defect": 0.98}}}, "top_over_its_two_ends_eV": {"r²SCAN": [1.0, 1.02]}, "top_over_the_lowest_form_eV": {"r²SCAN": 1.44}}, {"hop": 7, "between_forms": ["G", "J"], "atoms_that_move_A": [["O", 1.92]], "O_at_the_top": {"height_A": 1.66, "neighbours_A": {"O": [1.86, 1.92], "Hf": [2.0]}, "next_atom_beyond_those_A": 2.28, "Voronoi_volume_A3": 10.8, "Bader_charge_e": -0.68}, "levels": {"r²SCAN": {"highest_filled": {"eV": 0.12, "share_near_the_defect": 0.59}, "lowest_empty": {"eV": 1.89, "share_near_the_defect": 0.95}}}, "top_over_its_two_ends_eV": {"r²SCAN": [1.03, 0.77]}, "top_over_the_lowest_form_eV": {"r²SCAN": 1.46}}, {"hop": 8, "between_forms": ["G", "D"], "atoms_that_move_A": [["O", 2.85], ["O", 2.46], ["O", 1.22]], "O_at_the_top": {"height_A": 0.57, "neighbours_A": {"O": [1.78, 1.83], "Hf": [2.07]}, "next_atom_beyond_those_A": 2.47, "Voronoi_volume_A3": 10.0, "Bader_charge_e": -0.69}, "levels": {"r²SCAN": {"highest_filled": {"eV": 0.15, "share_near_the_defect": 0.77}, "lowest_empty": {"eV": 3.2, "share_near_the_defect": 0.98}}, "HSE06": {"highest_filled": {"eV": 0.22, "share_near_the_defect": 0.86}, "lowest_empty": {"eV": 4.42, "share_near_the_defect": 0.98}}}, "top_over_its_two_ends_eV": {"r²SCAN": [1.13, 1.19]}, "top_over_the_lowest_form_eV": {"r²SCAN": 1.57}}], "lowest_route_along_[010]": {"hops_in_a_repeat": 4, "repeat_A": {"[010]": 5.18, "[-10-1]": 0.0}, "highest_hop": 8, "migration_barrier_eV": {"r²SCAN": 1.57, "HSE06": 1.88, "DD-PBE0": 1.84, "PBEsol": 1.39}}, "lowest_route_along_[-10-1]": {"hops_in_a_repeat": 8, "repeat_A": {"[010]": 0.0, "[-10-1]": 6.73}, "highest_hop": 6, "migration_barrier_eV": {"r²SCAN": 1.44, "HSE06": 1.8, "DD-PBE0": 1.75, "PBEsol": 1.33}}}], "result": {"in the perfect crystal": {"migration_barrier_eV": {"r²SCAN": 0.9, "HSE06": 1.25, "DD-PBE0": 1.2, "PBEsol": 0.76}}, "along [010]": {"migration_barrier_eV": {"r²SCAN": 1.57, "HSE06": 1.88, "DD-PBE0": 1.84, "PBEsol": 1.39}}, "along [-10-1]": {"migration_barrier_eV": {"r²SCAN": 1.44, "HSE06": 1.8, "DD-PBE0": 1.75, "PBEsol": 1.33}}, "segregation_energy_eV_negative_if_bound": {"r²SCAN": -0.67, "HSE06": -0.67, "DD-PBE0": -0.67, "PBEsol": -0.65}, "easiest_top_over_the_lowest_state_in_the_perfect_crystal_eV": {"r²SCAN": 0.77, "HSE06": 1.13, "DD-PBE0": 1.08, "PBEsol": 0.68}, "easiest_direction_less_the_perfect_crystal_eV": {"r²SCAN": 0.54, "HSE06": 0.55, "DD-PBE0": 0.55, "PBEsol": 0.57}, "agreement": "The methods agree on the sign. In r²SCAN, HSE06, DD-PBE0 and PBEsol the migration barrier is higher along the boundary. They span 0.03 eV, or 5% of the largest.", "with_the_segregation_energy_counted": {"about": "That difference plus the segregation energy is the change in the activation energy of the flux that this defect carries, while it's dilute and in equilibrium with the perfect crystal. A strongly bound one soon fills its sites, and then gains less. Another defect may carry more.", "easiest_direction_less_the_perfect_crystal_eV": {"r²SCAN": -0.13, "HSE06": -0.12, "DD-PBE0": -0.12, "PBEsol": -0.08}, "agreement": "The methods agree on the sign. In r²SCAN, HSE06, DD-PBE0 and PBEsol that flux has a lower activation energy along the boundary. They span 0.05 eV, or 38% of the largest."}, "log10_rates": {"about": "The common logarithm of (kT/h) exp(−E/kT), per second, with that migration barrier as E. The prefactor is assumed, and entropies and correlation are left out, so it may be off by a few powers of ten. It's for a defect that is already there.", "at_400_C": {"easiest direction": {"r²SCAN": 2.4, "HSE06": -0.3, "DD-PBE0": 0.0, "PBEsol": 3.2, "spread": 3.5}, "perfect crystal": {"r²SCAN": 6.4, "HSE06": 3.8, "DD-PBE0": 4.2, "PBEsol": 7.5, "spread": 3.7}}, "at_1000_C": {"easiest direction": {"r²SCAN": 7.7, "HSE06": 6.3, "DD-PBE0": 6.5, "PBEsol": 8.2, "spread": 1.9}, "perfect crystal": {"r²SCAN": 9.9, "HSE06": 8.5, "DD-PBE0": 8.7, "PBEsol": 10.4, "spread": 1.9}}}}, "structures": {"of": "the O interstitial, at the boundary, relaxed in r²SCAN", "cell_A": [[5.1817, 6.7285, 0.0], [-5.1817, 6.7285, 0.0], [-0.0167, 0.0, 31.8787]], "boundary_at_z_A": 15.94, "symbols": "Hf Hf Hf Hf Hf Hf Hf Hf O O O O O O O O O O O O O O O O Hf Hf Hf Hf Hf Hf Hf Hf Hf Hf Hf Hf Hf Hf Hf Hf Hf Hf Hf Hf Hf Hf Hf Hf Hf Hf Hf Hf Hf Hf Hf Hf Hf Hf Hf Hf Hf Hf Hf Hf Hf Hf Hf Hf Hf Hf Hf Hf Hf Hf Hf Hf Hf Hf Hf Hf O O O O O O O O O O O O O O O O O O O O O O O O O O O O O O O O O O O O O O O O O O O O O O O O O O O O O O O O O O O O O O O O O O O O O O O O O O O O O O O O O O O O O O O O O O O O O O O O O O O O O O O O O O O O O O O O O", "lowest_form_A": [[0.21, 5.35, 0.28], [2.77, 0.28, 1.68], [2.4, 3.64, 30.2], [4.97, 1.99, 31.6], [0.21, 12.08, 0.28], [2.77, 7.01, 1.68], [2.4, 10.37, 30.2], [4.97, 8.72, 31.6], [1.34, 3.4, 0.32], [1.04, 0.57, 0.55], [3.63, 2.12, 1.24], [3.86, 5.07, 1.89], [1.31, 1.71, 29.99], [1.54, 5.49, 30.64], [4.13, 3.94, 31.33], [3.83, 0.04, 31.56], [1.34, 10.13, 0.32], [1.04, 7.3, 0.55], [3.63, 8.85, 1.24], [3.86, 11.8, 1.89], [1.31, 8.43, 29.99], [1.54, 12.22, 30.64], [4.13, 10.67, 31.33], [3.83, 6.77, 31.56], [2.44, 3.5, 2.25], [4.97, 5.27, 3.73], [0.22, 1.76, 4.25], [2.81, 3.5, 5.7], [2.4, 0.01, 6.25], [4.99, 1.74, 7.69], [0.23, 4.97, 8.23], [2.82, 6.71, 9.68], [2.41, 3.24, 10.23], [5.07, 4.96, 11.65], [0.23, 1.47, 12.2], [2.73, 3.22, 13.7], [2.31, 6.57, 14.38], [4.9, 1.41, 15.71], [0.18, 4.74, 16.23], [2.73, 3.09, 17.66], [2.41, 6.61, 18.21], [4.93, 4.83, 19.67], [0.17, 1.62, 20.2], [2.77, 6.6, 21.66], [2.35, 3.36, 22.19], [4.94, 1.62, 23.65], [0.19, 5.12, 24.18], [2.78, 3.38, 25.63], [2.36, 0.14, 26.18], [4.95, 5.12, 27.63], [0.2, 1.9, 28.15], [2.73, 0.13, 29.63], [2.44, 10.23, 2.25], [4.97, 12.0, 3.73], [0.22, 8.48, 4.25], [2.81, 10.22, 5.7], [2.4, 6.74, 6.25], [4.99, 8.48, 7.69], [0.22, 11.71, 8.22], [2.82, 13.46, 9.68], [2.42, 9.94, 10.22], [4.99, 11.71, 11.69], [0.22, 8.22, 12.2], [2.76, 9.98, 13.69], [2.41, 13.19, 14.27], [4.95, 8.12, 15.67], [0.13, 11.48, 16.16], [2.72, 9.83, 17.62], [2.38, 13.31, 18.21], [4.92, 11.56, 19.68], [0.18, 8.34, 20.2], [2.77, 13.32, 21.66], [2.35, 10.08, 22.2], [4.94, 8.35, 23.65], [0.19, 11.84, 24.18], [2.78, 10.1, 25.63], [2.36, 6.86, 26.18], [4.95, 11.85, 27.63], [0.2, 8.63, 28.15], [2.73, 6.86, 29.63], [1.32, 5.33, 2.09], [1.7, 1.63, 2.84], [4.25, 0.44, 3.18], [3.93, 3.28, 3.84], [1.28, 3.74, 4.1], [0.95, 6.56, 4.82], [3.52, 5.42, 5.14], [3.86, 1.52, 5.86], [1.34, 1.99, 6.09], [1.71, 4.8, 6.84], [4.31, 3.67, 7.09], [3.94, 6.49, 7.84], [1.28, 0.23, 8.08], [0.9, 3.05, 8.82], [3.5, 1.92, 9.08], [3.88, 4.74, 9.82], [1.35, 5.21, 10.08], [1.68, 1.32, 10.78], [4.26, 0.17, 11.12], [3.89, 2.98, 11.76], [1.28, 3.46, 12.11], [0.97, 6.31, 12.77], [4.52, 4.44, 13.68], [3.86, 1.43, 13.85], [1.31, 1.67, 14.06], [1.57, 4.64, 14.73], [4.04, 6.2, 15.42], [3.73, 3.27, 15.78], [1.29, 6.73, 16.28], [0.99, 2.8, 16.51], [3.59, 1.2, 17.24], [3.82, 5.04, 17.85], [1.29, 4.78, 18.04], [1.63, 1.72, 18.78], [4.2, 2.92, 19.15], [3.88, 0.08, 19.8], [1.24, 6.36, 20.05], [0.91, 3.53, 20.76], [3.48, 4.68, 21.09], [3.82, 1.85, 21.81], [1.3, 1.38, 22.04], [1.66, 5.29, 22.78], [4.26, 6.42, 23.06], [3.9, 3.6, 23.8], [1.24, 3.13, 24.03], [0.87, 0.31, 24.78], [3.46, 1.44, 25.05], [3.83, 5.35, 25.79], [1.31, 4.88, 26.02], [1.65, 2.06, 26.74], [4.22, 3.2, 27.06], [3.89, 0.38, 27.78], [1.24, 6.64, 28.04], [0.92, 3.81, 28.7], [3.48, 4.99, 29.04], [3.85, 1.97, 29.79], [1.32, 12.06, 2.09], [1.7, 8.36, 2.84], [4.25, 7.17, 3.18], [3.93, 10.01, 3.84], [1.28, 10.47, 4.1], [0.95, 13.29, 4.82], [3.52, 12.15, 5.14], [3.86, 8.25, 5.85], [1.34, 8.72, 6.09], [1.71, 11.53, 6.84], [4.3, 10.4, 7.1], [3.94, 13.22, 7.85], [1.28, 6.96, 8.08], [0.91, 9.78, 8.83], [3.51, 8.64, 9.09], [3.88, 11.48, 9.84], [1.35, 11.93, 10.08], [1.69, 8.03, 10.79], [4.27, 6.89, 11.11], [3.94, 9.73, 11.82], [1.32, 10.16, 12.06], [0.98, 13.03, 12.73], [3.51, 11.84, 13.09], [3.84, 8.14, 13.84], [1.29, 8.44, 14.08], [1.64, 11.36, 14.77], [4.14, 12.9, 15.39], [3.84, 10.06, 15.61], [1.28, 13.43, 16.26], [0.99, 9.54, 16.48], [3.58, 8.0, 17.18], [3.82, 11.75, 17.83], [1.26, 11.5, 18.01], [1.64, 8.48, 18.78], [4.19, 9.66, 19.14], [3.88, 6.82, 19.79], [1.24, 13.06, 20.07], [0.91, 10.26, 20.76], [3.48, 11.4, 21.1], [3.82, 8.58, 21.82], [1.29, 8.1, 22.04], [1.66, 12.02, 22.79], [4.26, 13.15, 23.06], [3.9, 10.33, 23.81], [1.23, 9.86, 24.03], [0.87, 7.04, 24.78], [3.46, 8.17, 25.05], [3.83, 12.08, 25.79], [1.31, 11.61, 26.02], [1.66, 8.78, 26.74], [4.22, 9.93, 27.06], [3.89, 7.11, 27.78], [1.24, 13.37, 28.04], [0.92, 10.54, 28.7], [3.48, 11.72, 29.04], [3.85, 8.7, 29.79], [3.42, 5.21, 13.04]], "top_of_the_easiest_route_A": [[0.21, 5.35, 0.28], [2.77, 0.28, 1.68], [2.4, 3.64, 30.2], [4.97, 1.99, 31.6], [0.21, 12.08, 0.28], [2.77, 7.01, 1.68], [2.4, 10.37, 30.2], [4.97, 8.72, 31.6], [1.34, 3.4, 0.32], [1.04, 0.57, 0.55], [3.63, 2.12, 1.24], [3.86, 5.07, 1.89], [1.31, 1.71, 29.99], [1.54, 5.49, 30.64], [4.13, 3.94, 31.33], [3.83, 0.04, 31.56], [1.34, 10.13, 0.32], [1.04, 7.3, 0.55], [3.63, 8.85, 1.24], [3.86, 11.8, 1.89], [1.31, 8.43, 29.99], [1.54, 12.22, 30.64], [4.13, 10.67, 31.33], [3.83, 6.77, 31.56], [2.44, 3.5, 2.25], [4.97, 5.27, 3.72], [0.22, 1.76, 4.25], [2.81, 3.5, 5.7], [2.4, 0.01, 6.24], [4.99, 1.75, 7.68], [0.23, 4.98, 8.22], [2.82, 6.72, 9.66], [2.41, 3.23, 10.22], [5.0, 4.98, 11.64], [0.23, 1.47, 12.16], [2.79, 3.26, 13.65], [2.47, 6.49, 14.22], [5.0, 1.41, 15.64], [0.25, 4.78, 16.15], [2.77, 3.08, 17.61], [2.37, 6.53, 18.23], [4.92, 4.83, 19.69], [0.2, 1.59, 20.21], [2.77, 6.59, 21.67], [2.35, 3.35, 22.21], [4.94, 1.61, 23.67], [0.19, 5.11, 24.19], [2.78, 3.37, 25.64], [2.36, 0.13, 26.19], [4.95, 5.12, 27.64], [0.2, 1.9, 28.16], [2.73, 0.13, 29.63], [2.44, 10.23, 2.25], [4.97, 12.0, 3.72], [0.22, 8.49, 4.25], [2.81, 10.23, 5.7], [2.4, 6.74, 6.24], [4.99, 8.48, 7.68], [0.23, 11.72, 8.22], [2.83, 13.45, 9.66], [2.41, 9.97, 10.2], [5.0, 11.72, 11.65], [0.24, 8.2, 12.19], [2.8, 9.95, 13.59], [2.47, 13.16, 14.18], [5.12, 8.12, 15.52], [0.23, 11.49, 16.2], [2.61, 9.84, 17.87], [2.43, 13.35, 18.18], [4.94, 11.54, 19.67], [0.14, 8.32, 20.25], [2.76, 13.31, 21.66], [2.36, 10.07, 22.2], [4.94, 8.34, 23.66], [0.19, 11.84, 24.19], [2.78, 10.1, 25.64], [2.36, 6.86, 26.19], [4.95, 11.85, 27.64], [0.2, 8.63, 28.16], [2.73, 6.86, 29.63], [1.33, 5.33, 2.09], [1.7, 1.63, 2.84], [4.26, 0.45, 3.17], [3.93, 3.28, 3.83], [1.28, 3.74, 4.1], [0.94, 6.56, 4.82], [3.5, 5.42, 5.12], [3.86, 1.52, 5.84], [1.34, 1.99, 6.09], [1.73, 4.8, 6.85], [4.33, 3.68, 7.06], [3.95, 6.49, 7.83], [1.28, 0.24, 8.07], [0.89, 3.05, 8.85], [3.48, 1.94, 9.04], [3.87, 4.74, 9.8], [1.36, 5.22, 10.06], [1.76, 1.3, 10.82], [4.35, 0.2, 11.01], [3.94, 3.0, 11.8], [1.29, 3.46, 12.09], [0.92, 6.29, 12.79], [3.5, 5.13, 13.03], [3.9, 1.41, 13.8], [1.39, 1.65, 14.01], [1.72, 4.65, 14.77], [4.18, 6.2, 15.39], [3.88, 3.33, 15.56], [1.34, 6.71, 16.3], [1.05, 2.79, 16.5], [3.62, 1.25, 17.17], [3.84, 5.01, 17.82], [1.3, 4.74, 18.06], [1.68, 1.74, 18.79], [4.2, 2.92, 19.17], [3.89, 0.07, 19.78], [1.24, 6.31, 20.09], [0.92, 3.52, 20.77], [3.49, 4.67, 21.12], [3.82, 1.84, 21.82], [1.3, 1.37, 22.06], [1.66, 5.28, 22.8], [4.26, 6.41, 23.07], [3.9, 3.6, 23.81], [1.23, 3.12, 24.04], [0.88, 0.3, 24.78], [3.46, 1.44, 25.06], [3.83, 5.35, 25.79], [1.31, 4.88, 26.03], [1.65, 2.05, 26.74], [4.22, 3.2, 27.07], [3.89, 0.38, 27.78], [1.24, 6.64, 28.04], [0.92, 3.81, 28.7], [3.47, 4.99, 29.04], [3.85, 1.97, 29.79], [1.33, 12.06, 2.09], [1.7, 8.36, 2.84], [4.26, 7.18, 3.17], [3.93, 10.01, 3.83], [1.28, 10.47, 4.1], [0.94, 13.29, 4.82], [3.5, 12.15, 5.12], [3.86, 8.25, 5.84], [1.34, 8.72, 6.09], [1.73, 11.53, 6.85], [4.33, 10.41, 7.07], [3.95, 13.22, 7.82], [1.28, 6.97, 8.07], [0.89, 9.78, 8.84], [3.47, 8.67, 9.03], [3.87, 11.48, 9.8], [1.36, 11.95, 10.05], [1.76, 8.04, 10.82], [4.34, 6.91, 11.01], [3.95, 9.74, 11.76], [1.27, 10.18, 12.05], [0.89, 13.01, 12.79], [3.39, 11.92, 12.89], [3.88, 8.04, 13.7], [1.36, 8.42, 14.06], [1.69, 11.29, 14.76], [4.17, 12.92, 15.36], [3.52, 9.23, 16.1], [1.37, 13.41, 16.26], [0.93, 9.54, 16.63], [3.66, 7.94, 17.31], [3.83, 11.71, 17.8], [1.29, 11.53, 18.07], [1.63, 8.39, 18.86], [4.18, 9.64, 19.22], [3.89, 6.8, 19.79], [1.24, 13.08, 20.07], [0.95, 10.25, 20.73], [3.49, 11.4, 21.11], [3.82, 8.56, 21.82], [1.29, 8.1, 22.06], [1.66, 12.01, 22.78], [4.26, 13.14, 23.06], [3.9, 10.33, 23.81], [1.24, 9.85, 24.03], [0.87, 7.04, 24.79], [3.47, 8.16, 25.05], [3.83, 12.08, 25.79], [1.31, 11.61, 26.03], [1.65, 8.78, 26.74], [4.22, 9.93, 27.07], [3.89, 7.11, 27.78], [1.24, 13.37, 28.04], [0.92, 10.54, 28.7], [3.47, 11.72, 29.04], [3.85, 8.7, 29.79], [-0.74, 3.58, 14.76]]}, "notes_on_the_results": {"doubts": ["For the O interstitial, at the boundary: its highest hop along [010] moves 3 atoms at once, by 6.5 Å in all, in a cell only 8.5 Å wide, so its barrier may depend on that width."]}, "run_times": ["search for forms and paths on the learned potential PET-MAD, 2 runs (193 atoms): 1,359 to 8,380 s each on 16 vCPUs (AMD EPYC, Intel Xeon).", "r²SCAN relaxations of forms, paths and saddles in the DFT code, 21 runs (193 atoms): 48 to 470 s each on one H100.", "search for forms and paths on the learned potential PET-MAD, 26 runs (193 to 241 atoms): 4 to 6,391 s each on 8 vCPUs (AMD EPYC, Intel Xeon).", "r²SCAN single point, with a search for lower electronic states, in the DFT code, 25 runs (192 to 241 atoms): 25 to 62 s each on one H100.", "HSE06 stresses of the perfect crystal, for its lattice, in the DFT code (12 atoms): 42 s on 16 vCPUs (AMD EPYC).", "HSE06 single point, with a search for lower electronic states, in the DFT code, 6 runs (193 to 241 atoms): 76 to 90 s each on one H100.", "r²SCAN electronic permittivity of the perfect crystal (12 atoms): 29 s on 16 vCPUs (AMD EPYC).", "DD-PBE0 stresses of the perfect crystal, for its lattice, in the DFT code (12 atoms): 34 s on 16 vCPUs (AMD EPYC).", "DD-PBE0 single point, with a search for lower electronic states, in the DFT code, 6 runs (193 to 241 atoms): 89 to 105 s each on one H100.", "PBEsol stresses of the perfect crystal, for its lattice, in the DFT code (12 atoms): 10 s on 16 vCPUs (AMD EPYC).", "PBEsol single point, with a search for lower electronic states, in the DFT code, 7 runs (192 to 241 atoms): 16 to 26 s each on one H100.", "HSE06 single point, with a search for lower electronic states, in the DFT code, 2 runs (192 to 240 atoms): 72 to 86 s each on one H200.", "DD-PBE0 single point, with a search for lower electronic states, in the DFT code, 2 runs (192 to 240 atoms): 82 to 99 s each on one H200.", "r²SCAN band edges of the perfect crystal (12 atoms): 5 s on 16 vCPUs (AMD EPYC).", "HSE06 band edges of the perfect crystal (12 atoms): 14 s on 16 vCPUs (AMD EPYC).", "DD-PBE0 band edges of the perfect crystal (12 atoms): 16 s on 16 vCPUs (AMD EPYC).", "PBEsol band edges of the perfect crystal (12 atoms): 4 s on 16 vCPUs (AMD EPYC).", "r²SCAN relaxations of forms, paths and saddles in the DFT code, 19 runs (241 atoms): 250 to 14,543 s each on 16 vCPUs (AMD EPYC, AMD EPYC 9755, Intel Xeon, Intel Xeon 6975P-C, Intel Xeon Platinum 8488C).", "PBEsol single point, with a search for lower electronic states, in the DFT code (240 atoms): 21 s on one H200."]}